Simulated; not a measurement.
{"formula": "Hf4Fe4Ge7", "space_group": "I4/mmm", "property": "relaxed structure and formation energy", "method": {"name": "r²SCAN", "program": "dft", "known_error": "On magnetic metals in our tests, it missed measured formation enthalpies by 0.08 eV per atom and volumes by 2% on average. Its competing phases and elements may have used any of our builds. Put on one zero, their energies agreed within 0.13 meV per atom in nine of ten, but about one magnetic run in fifty ended in another state."}, "notes": ["A learned potential took the relaxation's first steps, and DFT finished it. No distortion of lower symmetry was looked for, except any that an order of spins or orbitals brings, so the crystal may be unstable against one.", "The values with spin–orbit coupling rest on a further run, with no atom moved and the spins started along c. All the others leave it out.", "The hull is built from a list of measured and predicted phases of these elements, in the same method. Most of those were relaxed by a learned potential and then loosely by DFT, which in a few left the potential's cell as it was.", "In our tests the cohesive energies of 22 transition metals missed by 0.4 eV per atom on average, and a compound carries its elements' errors in proportion.", "The states at the Fermi level are averaged over about 0.1 eV.", "A label such as Hf1 counts that element's sites, in the structure's order.", "The formation energy is relative to hcp Hf, ferromagnetic bcc Fe and diamond Ge.", "Our list of phases has no other structure of this formula, so none was compared.", "r²SCAN puts the magnetic metals Cr, Fe and Co too low in energy beside many of their compounds, so one that has been made can seem unstable, most of all where that element is among its competing phases. In our tests, the formation energies of CoSb, Co₂P, Zr₂Co, HfCo₂, FeGe, FeSi and Cr₃Si lay about 0.1 to 0.2 eV per atom above measured ones, but those of Pt's alloys with Cr or Fe (CrPt₃, FePt, FePt₃ and Fe₃Pt) lay about as far below.", "r²SCAN can give a metal moments that are too large, or that the real one lacks, and can choose the wrong order."], "structure": {"cell": {"a": 13.399, "c": 5.129}, "sites": [["Hf", "8h", 0.3635, 0.3635, 0], ["Hf", "8i", 0.1934, 0, 0], ["Fe", "16k", 0.1489, 0.6489, 0.25], ["Ge", "4e", 0, 0, 0.2498], ["Ge", "8h", 0.2043, 0.2043, 0], ["Ge", "8i", 0.4066, 0, 0], ["Ge", "8j", 0.2138, 0.5, 0]], "relaxed_in": "r²SCAN", "before_relaxation": {"source": "a calculated one from the Materials Project", "space_group": "I4/mmm", "cell": {"a": 13.362, "c": 5.141}, "sites": [["Hf", "8h", 0.3613, 0.3613, 0], ["Hf", "8i", 0.1924, 0, 0], ["Fe", "16k", 0.1482, 0.6482, 0.25], ["Ge", "4e", 0, 0, 0.2523], ["Ge", "8h", 0.2047, 0.2047, 0], ["Ge", "8i", 0.4054, 0, 0], ["Ge", "8j", 0.2147, 0.5, 0]]}}, "values": {"formation_energy_eV_per_atom": -0.435, "energy_above_hull_meV_per_atom": 10, "cohesive_energy_eV_per_atom": 5.19, "band_gap_eV": 0.0, "states_at_fermi_level_per_eV_per_atom": 0.43, "unenhanced_sommerfeld_coefficient_mJ_per_K2_per_mol_of_atoms": 1.02, "density_g_per_cm3": 10.43, "volume_Å3_per_atom": 15.35, "magnetic_order": "antiferromagnetic", "kind_of_order_is_decided_in_this_method": true, "net_moment_μB_per_formula_unit": 0.0, "formation_energy_with_spin_orbit_eV_per_atom": -0.436, "band_gap_with_spin_orbit_eV": 0.0, "states_at_fermi_level_with_spin_orbit_per_eV_per_atom": 0.44, "dimensions_of_bonding": 3, "is_polar": false, "nearest_neighbours_Å": {"Fe–Ge": 2.46, "Ge–Ge": 2.5, "Hf–Ge": 2.71}, "neighbours": {"Hf1 and Hf2": "7 Ge at 2.71 to 3.02 Å, 4 Fe at 3.15 to 3.18 Å and 6 Hf (4 at 3.24 and 2 at 3.66 Å)", "Fe": "6 Ge (2 at 2.46, 2 at 2.49 and 2 at 2.53 Å), 2 Fe at 2.56 Å and 4 Hf (2 at 3.15 and 2 at 3.18 Å) [distorted icosahedron]", "Ge1": "2 Ge at 2.56 and 2.57 Å (180° apart) and 8 Hf at 2.89 Å", "Ge2": "4 Fe at 2.46 Å and 5 Hf (2 at 2.74, 2 at 2.87 and 1 at 3.02 Å)", "Ge3": "4 Fe at 2.49 Å, 9 Ge (1 at 2.50 and 8 at 3.03 to 3.13 Å) and 1 Hf at 2.86 Å", "Ge4": "4 Fe at 2.53 Å, 4 Hf (2 at 2.71 and 2 at 2.85 Å) and 2 Ge at 3.03 Å"}, "lowest_mixture_of_other_formulas": [{"formula": "HfFeGe", "space_group": "Pnma", "share_of_atoms": 0.8, "formation_energy_eV_per_atom": -0.557, "structure_is_from": "our own calculations"}, {"formula": "Ge", "share_of_atoms": 0.2}], "energy_above_that_mixture_meV_per_atom": 10}, "notes_on_the_results": {"notes": ["The relaxed crystal is itself among the listed phases, one from the Materials Project, and the Materials Project or the COD lists a sample in its space group."]}, "run_times": {"relaxation_and_ground_state": ["The learned potential PET-OMat, first guess at the structure, which DFT may not use (30 atoms): 14 s on 4 vCPUs (Intel Xeon).", "r²SCAN single point, 18 runs (spin-polarised): from 76 s (30 atoms, 24 k-points) to 8.1 min (60 atoms, 80 k-points, light settings) on 4 vCPUs, summing to 72 min.", "r²SCAN single point, 18 runs: from 14 s (30 atoms, 160 k-points, light settings) to 3.8 min (30 atoms, 160 k-points, spin-polarised, light settings) on 16 vCPUs, summing to 35 min.", "r²SCAN single point, 4 runs (spin-polarised, light settings): from 4 s (30 atoms, 160 k-points) to 7 s (60 atoms, 96 k-points) on one H100 GPU, summing to 22 s.", "r²SCAN relaxation, 2 runs (30 atoms, 81 k-points, spin-polarised): 9.4 min (5 steps) and 13 min (8 steps) on 4 vCPUs.", "r²SCAN relaxation, 2 runs (spin-polarised, 5 steps): 2.0 min (60 atoms, 63 k-points) and 2.3 min (30 atoms, 81 k-points) on 16 vCPUs.", "r²SCAN relaxation (60 atoms, 63 k-points, spin-polarised, 8 steps): 11 s on one H100 GPU.", "r²SCAN single point (30 atoms, 160 k-points, spin-polarised, light settings): 4.6 min on 16 vCPUs (AMD EPYC).", "r²SCAN single point with band energies (60 atoms, 108 k-points, bands at 45 k-points, spin-polarised): 9 s on one H100 GPU.", "r²SCAN single point with density of states (60 atoms, 32 k-points, 256-point k-mesh for the density of states, spin-polarised): 3.6 min on 16 vCPUs (AMD EPYC).", "r²SCAN+SOC single point with density of states (60 atoms, 32 k-points, 256-point k-mesh for the density of states): 3.5 min on one H100 GPU.", "Together these used 19 vCPU-hours and 4.2 min of an H100."]}}